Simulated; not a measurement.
{"formula": "K4PbF6", "space_group": "R-3c", "property": "electric field gradients and quadrupole couplings", "method": {"name": "r²SCAN", "program": "dft", "known_error": "In our tests on 74 crystals, 83 quadrupole couplings of various elements lay typically 10% from the measured ones, and within 25% four times in five, though small ones can be far off."}, "notes": ["The gradients are for atoms at rest. Vzz is the tensor's principal value of largest size. A coupling is the size of eQVzz/h, for the isotope's tabulated quadrupole moment Q (Stone, IAEA, INDC(NDS)-0833, 2021). A site's number counts its element's sites in the structure's order.", "Spin–orbit coupling is left out, which can move the gradients at and beside Pb. In our tests it moved some heavy elements' by next to nothing, and Bi's in Bi₂Se₃ by over half.", "We haven't compared a gradient at Pb with measurement, so the known error doesn't cover it.", "The remaining notes are on the crystal's structure and ground state.", "Without spin–orbit coupling, the gap in r²SCAN of a halide of Tl or Pb is typically about 10% too narrow.", "With spin–orbit coupling a gap in r²SCAN is usually too narrow, so it needn't be nearer the real one than the gap without."], "structure": {"cell": {"a": 10.589, "c": 13.118}, "sites": [["K", "6a", 0, 0, 0.25], ["K", "18e", 0.3578, 0, 0.25], ["Pb", "6b", 0, 0, 0], ["F", "36f", 0.0301, 0.1955, 0.3897]], "relaxed_in": "r²SCAN", "starting_structure": "a calculated one from the Materials Cloud three-dimensional crystals database, as copied in the data set Massive Atomic Diversity"}, "values": {"sites": {"K1": {"Vzz_1e21_V_per_m2": -1.74, "asymmetry": 0.0, "Vzz_axis": "along c", "isotope": "39K", "quadrupole_coupling_size_MHz": 2.54, "highest_NQR_line_MHz": 1.27}, "K2": {"Vzz_1e21_V_per_m2": -0.74, "asymmetry": 0.33, "Vzz_axis": "at 45° to its shortest bond (to F)", "isotope": "39K", "quadrupole_coupling_size_MHz": 1.08, "highest_NQR_line_MHz": 0.548}, "Pb": {"Vzz_1e21_V_per_m2": -3.15, "asymmetry": 0.0}, "F": {"Vzz_1e21_V_per_m2": 1.76, "asymmetry": 0.44}}}, "ground_state": {"method": "r²SCAN", "program": "dft", "energy_above_hull_meV_per_atom": 57, "magnetic_order": "none"}, "run_times": {"this_property": ["r²SCAN single point with electric field gradients (22 atoms, 108 k-points): 13 s on 4 vCPUs (AMD EPYC)."]}}